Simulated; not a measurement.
{"formula": "ZnP3", "space_group": "Pmmn", "property": "lattice thermal conductivity", "of": {"temperature_K": 600}, "method": {"name": "the phonons' Boltzmann equation with three-phonon, four-phonon and isotope scattering but none by electrons, and wave-like tunnelling between branches, on forces from r²SCAN", "program": "The DFT code, phono3py 4.13 and FourPhonon 1.3, with our own scripts for the force constants", "known_error": "In our test on six metals, against the lattice's part in published calculations that have the electrons' scattering, three came within 15% and three were about 2 to 4 times too high, and four carbides and nitrides that we checked for their high values were 4 to 9 times too high."}, "notes": ["The conductivity is a mean over directions, for the perfect lattice as it is at 0 K, whether or not that survives to this temperature.", "The force constants were fitted to the forces in 140 randomly displaced supercells, without the long-range forces of Born charges, which need a gap.", "In r²SCAN the crystal has no gap, or one of under 0.1 eV. Heat that electrons carry, which is most of a good metal's, is left out, and so is their scattering of phonons. In our test, InAs, InSb and black phosphorus, whose calculated gaps are under 0.1 eV, came within 13% of their measured conductivities. Cu, TiC and θ-TaN came within 15% of the lattice's part in published calculations that have that scattering, but W was 4 times as high. Al was about 2 to 3.5 times as high as published even without it. TiN, HfN, TaC and NbC, which were checked for their high values, were 4 to 9 times as high as published lattice parts.", "The strongest bonds set the cubic forces' share, which says little of a loosely held atom.", "The carriers' medians are weighted by the heat that each mode carries, and that of the free path needn't be the product of the other two. These medians follow whichever modes still carry the heat, so more scattering can raise them.", "Branches are counted from the lowest at each wavevector.", "The phonons' mesh has 1,755 wavevectors, and a listed mode's share of the heat is that of all its equivalent wavevectors together. The modes nearest Γ also stand for the longer waves that the mesh misses, so their shares, and those of the lowest frequencies, depend on the mesh.", "Tunnelling between branches is in the conductivity, and is left out of the shares of the heat and of the medians.", "An element's sites are numbered in the order in which the structure lists them.", "The heat capacity and the diffusivity too are the vibrations' alone.", "The supercells' electrons are smeared by 0.2 eV, which weakens any anomaly that comes from the Fermi surface.", "Wavevectors q are in the reciprocal axes of the conventional cell."], "caution": "Some of these results are doubtful; see the notes after them.", "structure": {"origin_choice": 2, "cell": {"a": 4.195, "b": 7.269, "c": 4.863}, "sites": [["Zn", "2a", 0.25, 0.25, 0.0842], ["P", "2b", 0.25, 0.75, 0.1544], ["P", "4e", 0.25, 0.0022, 0.4044]], "relaxed_in": "r²SCAN", "starting_structure": "a calculated one from the Alexandria database"}, "values": {"conductivity_W_per_m_K": 6.1, "conductivity_by_axis_W_per_m_K": {"a": 6.3, "b": 7.0, "c": 5.0}, "isotopically_pure_conductivity_W_per_m_K": 6.2, "conductivity_in_100_nm_grains_W_per_m_K": 3.9, "conductivity_by_axis_within_one_100_nm_grain_W_per_m_K": {"a": 4.4, "b": 4.0, "c": 3.2}, "frequency_below_which_heat_is_carried_in_100_nm_grains_cm-1": {"50%": 80, "90%": 178}, "percent_of_heat_by_the_lowest_three_branches_in_100_nm_grains": 66, "lattice_thermal_diffusivity_mm2_per_s": 2.8, "isochoric_heat_capacity_MJ_per_m3_K": 2.15, "heat_carriers": {"median_free_path_nm": 39, "median_speed_km_per_s": 3.4, "median_lifetime_ps": 11, "percent_of_heat_capacity_that_carries_half_the_heat": 0.76}, "frequency_below_which_heat_is_carried_cm-1": {"50%": 64, "90%": 153}, "percent_of_heat_by_frequency_cm-1": {"0 to 20": 5, "20 to 40": 22, "40 to 60": 18, "60 to 80": 21, "80 to 100": 13, "100 to 120": 5, "120 to 140": 3, "140 to 160": 4, "160 to 180": 2, "180 to 200": 2, "over 200": 5}, "percent_of_heat_by_branch": {"1": 31, "2": 23, "3": 24, "4": 4, "5": 2, "6": 1, "7 to 24": 14}, "modes_that_carry_the_most_heat": [{"branch": 3, "at": "q = (0, 1/9, 0)", "equivalent_wavevectors": 2, "frequency_cm-1": 35, "speed_km_per_s": 6.8, "lifetime_ps": 86, "percent_of_heat": 3.8}, {"branch": 3, "at": "q = (0, 0, 1/13)", "equivalent_wavevectors": 2, "frequency_cm-1": 28, "speed_km_per_s": 5.3, "lifetime_ps": 96, "percent_of_heat": 2.7}, {"branch": 1, "at": "q = (0, 1/9, 0)", "equivalent_wavevectors": 2, "frequency_cm-1": 18, "speed_km_per_s": 3.6, "lifetime_ps": 180, "percent_of_heat": 2.2}, {"branch": 1, "at": "q = (0, 1/9, 1/13)", "equivalent_wavevectors": 4, "frequency_cm-1": 24, "speed_km_per_s": 3.3, "lifetime_ps": 120, "percent_of_heat": 2.1}, {"branch": 1, "at": "q = (1/15, 1/9, 1/13)", "equivalent_wavevectors": 8, "frequency_cm-1": 27, "speed_km_per_s": 3.6, "lifetime_ps": 51, "percent_of_heat": 2.1}, {"branch": 1, "at": "q = (1/15, 0, 0)", "equivalent_wavevectors": 2, "frequency_cm-1": 19, "speed_km_per_s": 3.6, "lifetime_ps": 140, "percent_of_heat": 1.8}, {"branch": 3, "at": "q = (0, 1/9, 1/13)", "equivalent_wavevectors": 4, "frequency_cm-1": 49, "speed_km_per_s": 6.6, "lifetime_ps": 22, "percent_of_heat": 1.6}, {"branch": 3, "at": "q = (1/15, 1/9, 0)", "equivalent_wavevectors": 4, "frequency_cm-1": 48, "speed_km_per_s": 6.3, "lifetime_ps": 24, "percent_of_heat": 1.6}], "heat_capacity_weighted_anharmonic_linewidth_percent_of_frequency": 2.9, "cubic_forces_at_classical_thermal_displacements_percent_of_harmonic": 23, "four_phonon_percent_of_heat_carrying_phonons_scattering": 10, "tunnelling_percent_of_conductivity": 3}, "ground_state": {"method": "r²SCAN", "program": "dft", "energy_above_hull_meV_per_atom": 69, "magnetic_order": "none"}, "notes_on_the_results": {"notes": ["The conductivity would be 11% higher without four-phonon scattering, and unchanged in the relaxation-time approximation.", "Our own correction for the longest sound waves, which phono3py's mesh samples poorly, gives 12% of the conductivity.", "The grains' walls are taken to scatter every phonon. The conductivity in grains includes 0.18 W/(m K) of tunnelling, which was calculated again with the walls' scattering added to the modes' widths. The values by axis within one grain include tunnelling.", "By the fitted force constants, the lowest optical mode at Γ is 103 cm⁻¹, moving the atoms mostly along a, with 84% of its kinetic energy on Zn and 16% on P (16% on P1); and the lowest mode of the waves that double the cell, at q = (1/2, 0, 1/2), is 42 cm⁻¹, with 52% of its kinetic energy on Zn and 48% on P (33% on P2 and 15% on P1). A mode can be low because its atoms are heavy, so these shares needn't show which atom is held most loosely. But a separate calculation by frozen waves gave 15i cm⁻¹ for the lowest mode of the waves that double the cell. So at least one of the two calculations is off there, and the conductivity may be too.", "The fitted force constants give no imaginary phonon.", "Its harmonic spectrum, by frozen waves, leaves it unsettled whether any mode is imaginary. The lowest came out at 15i cm⁻¹ at q = (1/2, 0, 1/2)."]}, "run_times": {"this_property": ["Drawing of randomly displaced supercells: 1 s on 4 vCPUs (Intel Xeon).", "r²SCAN single point, 144 runs: from 5 s (24 atoms, 36 k-points) to 33 s (40 atoms, 36 k-points) on 16 vCPUs, summing to 27 min.", "phono3py and FourPhonon, phonon Boltzmann transport with three-phonon scattering and randomly sampled four-phonon processes, after a fit of force constants to given forces (8 atoms, 1,755 three-phonon q-points): 5.4 min on 16 vCPUs (Intel Xeon).", "Together these used 8.6 vCPU-hours."]}}